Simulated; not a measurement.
{"formula": "C15H9BrMnN3O3", "space_group": "P-1", "property": "spin–orbit splittings at the band edges", "method": {"name": "r²SCAN with spin–orbit coupling", "program": "dft", "known_error": "In our tests on 11 semiconductors with no atom heavier than tellurium, r²SCAN's split-off energies were typically 5% under the measured ones (in Carrier and Wei, arXiv:cond-mat/0403409), while its gaps are usually too narrow, and its spin splittings have had only one test against measurement (Sakano et al., arXiv:1205.3005)."}, "notes": ["The bands, and so the gap, were made self-consistent with spin–orbit coupling, with no atom moved.", "The crystal has an inversion, which with time reversal keeps every level twofold, so no band's spins are split.", "Coordinates of k are in the reciprocal axes of the conventional cell.", "The remaining notes are on the crystal's structure and ground state.", "In a crystal of molecules, the gap in r²SCAN+rVV10 was typically 35 to 45% narrower than by G₀W₀ in our tests."], "structure": {"cell": {"a": 6.659, "b": 10.506, "c": 11.646, "alpha": 92.96, "beta": 108.37, "gamma": 108.12}, "sites": [["Mn", "2i", 0.2666, 0.2614, 0.3056], ["C", "2i", 0.2364, 0.2545, 0.4518], ["C", "2i", 0.2551, 0.4282, 0.3152], ["C", "2i", 0.2143, 0.4794, 0.9074], ["C", "2i", 0.2265, 0.4372, 0.0194], ["C", "2i", 0.2276, 0.3996, 0.8112], ["C", "2i", 0.2518, 0.3114, 0.0337], ["C", "2i", 0.2515, 0.2741, 0.8236], ["C", "2i", 0.2616, 0.2316, 0.9355], ["C", "2i", 0.2772, 0.9815, 0.3637], ["C", "2i", 0.2734, 0.122, 0.0913], ["C", "2i", 0.2804, 0.0229, 0.1716], ["C", "2i", 0.2941, 0.8551, 0.3418], ["C", "2i", 0.2947, 0.8967, 0.1422], ["C", "2i", 0.3038, 0.8122, 0.2294], ["C", "2i", 0.4346, 0.6678, 0.6273], ["O", "2i", 0.2126, 0.2512, 0.5456], ["O", "2i", 0.2546, 0.5377, 0.3279], ["O", "2i", 0.2424, 0.6173, 0.58], ["N", "2i", 0.2627, 0.2401, 0.1302], ["N", "2i", 0.2721, 0.0657, 0.2811], ["N", "2i", 0.2752, 0.1126, 0.9755], ["H", "2i", 0.1948, 0.5768, 0.893], ["H", "2i", 0.2157, 0.499, 0.0929], ["H", "2i", 0.2139, 0.4357, 0.7246], ["H", "2i", 0.2662, 1.0171, 0.4497], ["H", "2i", 0.2554, 0.2107, 0.7488], ["H", "2i", 0.2573, 0.0265, 0.921], ["H", "2i", 0.2936, 0.79, 0.4109], ["H", "2i", 0.2967, 0.8661, 0.0522], ["H", "2i", 0.3148, 0.7134, 0.2101], ["Br", "2i", 0.1642, 0.8373, 0.7851]], "relaxed_in": "r²SCAN+rVV10", "starting_structure": "a measured one from the Crystallography Open Database"}, "values": {"r²SCAN_gap_without_the_coupling_eV": 2.19, "r²SCAN_gap_with_the_coupling_eV": 2.19, "valence_top_at": "zone-boundary point k = (0, 0.5, 0)", "conduction_bottom_at": "zone-boundary point k = (0, 0, 0.5)", "valence_spin_splitting_meV": 0, "valence_spin_splitting_coefficient_α_eV_Å": 0, "conduction_spin_splitting_meV": 0, "conduction_spin_splitting_coefficient_α_eV_Å": 0}, "ground_state": {"method": "r²SCAN+rVV10", "program": "dft", "energy_above_hull_meV_per_atom": 251, "magnetic_order": "none"}, "notes_on_the_results": {"notes": ["Without the coupling, neither edge is a threefold level that lies clear of the other bands, so no split-off energy is given.", "The remaining notes are on the crystal's structure and ground state.", "Its volume ends 7% smaller than in the measured structure from which it began. The calculation leaves out thermal and zero-point expansion."]}, "run_times": {"this_property": ["r²SCAN single point, 2 runs (64 atoms): 13 s (18 k-points) and 55 s (72 k-points) on 16 vCPUs (Intel Xeon).", "r²SCAN single point with band energies, 3 runs (64 atoms, 18 k-points): from 11 s (bands at 15 k-points) to 72 s (bands at 87 k-points) on 16 vCPUs, summing to 1.8 min.", "r²SCAN+SOC single point with band energies (64 atoms, 18 k-points, with a search for the band edges over many further k-points): 22 s on 16 vCPUs (AMD EPYC).", "Together these used 53 vCPU-minutes."]}}